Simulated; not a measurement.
{"formula": "Rb(H2SeO3)(HSeO3)", "space_group": "P2_12_12_1", "property": "relaxed structure and ground state", "method": {"name": "r²SCANh", "program": "dft", "in_general": "The crystal is relaxed with density functional theory in a plane-wave PAW code, using r²SCANh, a hybrid of r²SCAN with a tenth of exact exchange, with spin. DFT starts from a learned potential's guess (PET-MAD or PET-OMat) where that lies near the starting structure, and from the starting structure too where the guess goes far. A few collinear magnetic orders are tried wherever a moment survives, and the relaxation keeps the starting symmetry unless such an order lowers it. All this is at 0 K, for perfectly ordered crystals, without zero-point energy, spin–orbit coupling, a Hubbard U or long-range dispersion forces. Here r²SCAN relaxes each crystal first and searches its magnetic orders. r²SCANh then relaxes it again on a coarser k-mesh, and its energy is corrected to the usual mesh by the change that r²SCAN shows between the two. That leaves an error of about 2 meV per atom in an insulator, and up to 20 in a metal. Where both functionals give a crystal no moments and a gap of over 0.15 eV, and r²SCAN shows that the coarser mesh displaces its structure, that is corrected in the same way."}, "values": {"volume_Å3_per_atom": 13.79, "density_g_per_cm3": 3.44, "formation_energy_eV_per_atom": -1.09, "band_gap_eV": 5.48, "least_direct_gap_eV": 5.56, "magnetic_order": "none"}, "structure": {"cell": {"a": 5.932, "b": 6.267, "c": 17.802}, "sites": [["Rb", "4a", 0.0162, 0.022, 0.3343], ["H", "4a", 0.0264, 0.247, 0.7177], ["H", "4a", 0.1514, 0.0414, 0.1377], ["H", "4a", 0.2282, 0.7035, 0.5153], ["Se", "4a", 0.0208, 0.9177, 0.9943], ["Se", "4a", 0.038, 0.4476, 0.8556], ["O", "4a", 0.0257, 0.4455, 0.4132], ["O", "4a", 0.0559, 0.7176, 0.8305], ["O", "4a", 0.1736, 0.323, 0.7881], ["O", "4a", 0.2057, 0.5652, 0.5437], ["O", "4a", 0.2376, 0.903, 0.6771], ["O", "4a", 0.2414, 0.0726, 0.9763]], "relaxed_in": "r²SCANh", "starting_structure": "a measured one from the Crystallography Open Database", "before_relaxation": {"space_group": "P2_12_12_1", "cell": {"a": 5.899, "b": 6.243, "c": 17.909}, "sites": [["Rb", "4a", 0.0121, 0.0163, 0.3322], ["H", "4a", 0.0215, 0.252, 0.7205], ["H", "4a", 0.1486, 0.0346, 0.1354], ["H", "4a", 0.232, 0.7093, 0.5114], ["Se", "4a", 0.0191, 0.9187, 0.9914], ["Se", "4a", 0.0337, 0.4536, 0.855], ["O", "4a", 0.027, 0.4393, 0.4147], ["O", "4a", 0.0588, 0.7203, 0.8285], ["O", "4a", 0.1729, 0.3248, 0.7889], ["O", "4a", 0.2067, 0.5674, 0.5417], ["O", "4a", 0.2417, 0.9059, 0.6752], ["O", "4a", 0.2425, 0.0708, 0.9733]]}}, "measured": ["Measured at an unlisted temperature: a = 5.899 Å, b = 6.243 Å and c = 17.909 Å (Kristallografiya 22, 69, 1977; COD 1530500). The relaxed volume is 0.3% larger. In the measured cell, the relaxed fractional coordinates put every atom within 0.09 Å of its measured place."], "notes_on_the_results": {"notes": ["Relaxed Rb(H₂SeO₃)(HSeO₃): space group P2_12_12_1, 48 atoms in the primitive cell, 13.79 Å³ per atom, 3.44 g/cm³", "Neighbours: Rb has 8 O at 2.90 to 3.19 Å [2 more O at 3.77 to 3.88 Å]. H1, H2 and H3 have 1 O at 1.01 to 1.02 Å, and face 1 O at 1.51 to 1.60 Å (O–H···O 172 to 176°). Se1 and Se2 have 3 O at 1.64 to 1.77 Å [SeO₃ trigonal pyramid]. O1 and O6 have 1 H at 1.51 to 1.58 Å on another atom, 1 Se at 1.66 to 1.68 Å and 1 Rb at 2.97 to 3.00 Å. O2 and O4 have 1 H at 1.01 Å, 1 Se at 1.75 to 1.77 Å and 1 Rb at 2.90 to 3.02 Å. O3 has 1 H at 1.60 Å on another atom, 1 Se at 1.64 Å and 2 Rb at 2.96 and 3.13 Å. O5 has 1 H at 1.02 Å, 1 Se at 1.76 Å and 2 Rb at 3.14 and 3.19 Å.", "Formation energy: −1.090 eV per atom, from bcc Rb (space group Im-3m), H₂ molecules, trigonal Se (space group P3_121) and O₂ molecules.", "Magnetism: no moments.", "r²SCAN had relaxed the crystal to 13.84 Å³ per atom.", "Band gap (r²SCANh): 5.48 eV, indirect, from the zone-boundary point k = (0, 0.5, 0) to Γ. The least direct gap is 5.56 eV, at a point near k = (0, 0.43, 0). On this structure r²SCAN's gap is 4.68 eV, and its least direct gap is 4.75 eV. Here k is in the reciprocal axes of the conventional cell."]}, "run_times": {"this_calculation": ["The learned potential PET-MAD, first guess at the structure, which DFT may not use (48 atoms): 28 s on 4 vCPUs (AMD EPYC).", "r²SCAN single point, 3 runs (48 atoms): from 21 s to 57 s (both of those: 72 k-points) on 16 vCPUs, summing to 2.0 min.", "r²SCAN single point (48 atoms, 9 k-points): 14 s on 4 vCPUs (AMD EPYC).", "r²SCAN relaxation (48 atoms, 18 k-points, 7 steps): 54 s on 16 vCPUs (AMD EPYC).", "r²SCANh relaxation (48 atoms, 9 k-points, 8 steps): 3.5 min on 16 vCPUs (AMD EPYC).", "r²SCAN single point with band energies, 3 runs (48 atoms, 18 k-points): from 23 s (bands at 7 k-points) to 81 s (bands at 49 k-points) on 16 vCPUs (Intel Xeon), summing to 2.5 min.", "r²SCANh single point with band energies (48 atoms, 12 k-points, bands at 2 k-points): 75 s on 32 vCPUs (Intel Xeon).", "Together these used 3.1 vCPU-hours."]}}